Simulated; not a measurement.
{"formula": "SnSi2O6", "space_group": "C2/c", "property": "lattice thermal conductivity", "of": {"temperature_K": 600}, "method": {"name": "the phonons' Boltzmann equation with three-phonon, four-phonon and isotope scattering, and wave-like tunnelling between branches, on forces from r²SCAN", "program": "The DFT code, phono3py 4.13 and FourPhonon 1.3, with our own scripts for the force constants", "known_error": "In our test of r²SCAN near 300 K on 44 crystals that are bonded in three dimensions, it lay typically 13% above single crystals' measured values and 50% above polycrystals', and one in ten was off by a factor of 2."}, "notes": ["The crystal is taken as perfectly ordered, and any mixing of its elements on one kind of site, as in a solid solution, would usually lower the conductivity, and greatly if their masses differ widely.", "The conductivity is a mean over directions, for the perfect lattice as it is at 0 K, whether or not that survives to this temperature.", "The force constants were fitted to the forces in 78 randomly displaced supercells, with Born charges found by perturbation theory with r²SCAN.", "The strongest bonds set the cubic forces' share, which says little of a loosely held atom.", "The carriers' medians are weighted by the heat that each mode carries, and that of the free path needn't be the product of the other two. These medians follow whichever modes still carry the heat, so more scattering can raise them.", "Branches are counted from the lowest at each wavevector.", "The phonons' mesh has 350 wavevectors, and a listed mode's share of the heat is that of all its equivalent wavevectors together. The modes nearest Γ also stand for the longer waves that the mesh misses, so their shares, and those of the lowest frequencies, depend on the mesh. The four-phonon rates are sampled at random, so the lifetime and share of a mode that is scattered mostly that way can be far off.", "Tunnelling between branches is in the conductivity, and is left out of the shares of the heat and of the medians.", "The grains' walls are taken to scatter every phonon. The values by axis within one grain have the bulk crystal's tunnelling.", "An element's sites are numbered in the order in which the structure lists them.", "Wavevectors q are in the reciprocal axes of the conventional cell.", "The values leave out spin–orbit coupling.", "The remaining notes are on the crystal's structure and ground state.", "The gap in r²SCAN is typically 20 to 30% too narrow, by our tests."], "structure": {"cell": {"a": 9.703, "b": 8.918, "c": 5.355, "beta": 109.58}, "sites": [["Sn", "4e", 0, 0.1085, 0.25], ["Si", "8f", 0.1982, 0.4163, 0.2387], ["O", "8f", 0.1195, 0.0689, 0.6461], ["O", "8f", 0.143, 0.4934, 0.462], ["O", "8f", 0.1474, 0.2452, 0.1973]], "relaxed_in": "r²SCAN", "starting_structure": "a calculated one from the Materials Project"}, "values": {"conductivity_W_per_m_K": 6.1, "conductivity_by_axis_W_per_m_K": {"a": 5.2, "b": 5.6, "c": 7.9}, "principal_conductivities_W_per_m_K": [4.7, 5.6, 7.9], "isotopically_pure_conductivity_W_per_m_K": 6.1, "conductivity_in_100_nm_grains_W_per_m_K": 4.4, "conductivity_by_axis_within_one_100_nm_grain_W_per_m_K": {"a": 3.7, "b": 3.7, "c": 6.3}, "frequency_below_which_heat_is_carried_in_100_nm_grains_cm-1": {"50%": 91, "90%": 411}, "percent_of_heat_by_the_lowest_three_branches_in_100_nm_grains": 62, "lattice_thermal_diffusivity_mm2_per_s": 2.1, "isochoric_heat_capacity_MJ_per_m3_K": 2.94, "heat_carriers": {"median_free_path_nm": 27, "median_speed_km_per_s": 3.5, "median_lifetime_ps": 7.2, "percent_of_heat_capacity_that_carries_half_the_heat": 0.83}, "frequency_below_which_heat_is_carried_cm-1": {"50%": 73, "90%": 294}, "percent_of_heat_by_frequency_cm-1": {"0 to 100": 67, "100 to 200": 14, "200 to 300": 9, "300 to 400": 3, "400 to 500": 1, "500 to 600": 1, "600 to 700": 0, "over 700": 5}, "percent_of_heat_by_branch": {"1": 27, "2": 26, "3": 20, "4": 1, "5": 1, "6": 1, "7 to 54": 24}, "modes_that_carry_the_most_heat": [{"branch": 3, "at": "q = (0, 1/5, 0)", "equivalent_wavevectors": 2, "frequency_cm-1": 50, "speed_km_per_s": 6.6, "lifetime_ps": 25, "percent_of_heat": 3.5}, {"branch": 1, "at": "q = (0, 1/5, 0)", "equivalent_wavevectors": 2, "frequency_cm-1": 27, "speed_km_per_s": 3.3, "lifetime_ps": 75, "percent_of_heat": 2.8}, {"branch": 2, "at": "q = (1/5, 1/5, 0)", "equivalent_wavevectors": 4, "frequency_cm-1": 39, "speed_km_per_s": 3.7, "lifetime_ps": 35, "percent_of_heat": 2.7}, {"branch": 3, "at": "q = (1/5, 0, 0)", "equivalent_wavevectors": 2, "frequency_cm-1": 48, "speed_km_per_s": 6.3, "lifetime_ps": 22, "percent_of_heat": 2.7}, {"branch": 1, "at": "q = (0, 0, 1/7)", "equivalent_wavevectors": 2, "frequency_cm-1": 33, "speed_km_per_s": 3.5, "lifetime_ps": 48, "percent_of_heat": 2.3}, {"branch": 1, "at": "q = (1/5, 1/5, 0)", "equivalent_wavevectors": 4, "frequency_cm-1": 37, "speed_km_per_s": 3.4, "lifetime_ps": 34, "percent_of_heat": 2.2}, {"branch": 1, "at": "q = (1/5, 0, 0)", "equivalent_wavevectors": 2, "frequency_cm-1": 26, "speed_km_per_s": 3.6, "lifetime_ps": 54, "percent_of_heat": 2.2}, {"branch": 2, "at": "q = (0, 0, 1/7)", "equivalent_wavevectors": 2, "frequency_cm-1": 35, "speed_km_per_s": 3.6, "lifetime_ps": 41, "percent_of_heat": 2.2}], "heat_capacity_weighted_anharmonic_linewidth_percent_of_frequency": 2.6, "cubic_forces_at_classical_thermal_displacements_percent_of_harmonic": 19, "four_phonon_percent_of_heat_carrying_phonons_scattering": 15, "tunnelling_percent_of_conductivity": 9}, "ground_state": {"method": "r²SCAN", "program": "dft", "energy_above_hull_meV_per_atom": 52, "magnetic_order": "none"}, "notes_on_the_results": {"notes": ["The direction of the lowest principal value lies 2° from the normal to b and c.", "The conductivity would be 18% higher without four-phonon scattering, and 1% lower in the relaxation-time approximation.", "Our own correction for the longest sound waves, which phono3py's mesh samples poorly, gives 14% of the conductivity.", "Tunnelling isn't calculated again for the mean values without four-phonon scattering, with one isotope of each element and in grains, but is held at 0.53 W/(m K).", "By the fitted force constants, the lowest optical mode at Γ is 124 cm⁻¹, with 85% of its kinetic energy on O (70% on O2 and 11% on O3) and 15% on Si; and the lowest mode of the waves that double the cell, at q = (1/2, 1/2, 1/2), is 63 cm⁻¹, with 57% of its kinetic energy on Sn, 32% on O (17% on O3) and 11% on Si.", "A separate calculation of its harmonic spectrum, by frozen waves, found no imaginary mode at its own wavevectors."]}, "run_times": {"this_property": ["Drawing of randomly displaced supercells: 2 s on 4 vCPUs (AMD EPYC).", "r²SCAN single point, 60 runs: from 6 s (54 atoms, 2×2×2 k-mesh) to 20 s (90 atoms, 2×2×2 k-mesh) on 16 vCPUs (AMD EPYC), summing to 12 min.", "r²SCAN single point, 22 runs: from 12 s (54 atoms, 6 k-points) to 24 s (72 atoms, 4 k-points) on 4 vCPUs (AMD EPYC), summing to 7.2 min.", "r²SCAN DFPT permittivity and Born charges with their ground state (18 atoms, 45 k-points, further k-points of its own for the field's response): 17 s on 16 vCPUs (AMD EPYC).", "phono3py and FourPhonon, phonon Boltzmann transport with three-phonon scattering and randomly sampled four-phonon processes, after a fit of force constants to given forces (18 atoms, 350 three-phonon q-points): 4.0 min on 16 vCPUs (AMD EPYC).", "Together these used 4.8 vCPU-hours."]}}